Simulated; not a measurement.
{"material": "amorphous Si₀.₇Ga₀.₃O₁.₈₅ on GaN", "family": "amorphous insulators on GaN and silicon carbide", "design": {"channel": "GaN", "host": "Si", "guest": "Ga", "share": 0.3, "nitrogen": 0}, "what": "one cell of amorphous Si₀.₇Ga₀.₃O₁.₈₅", "formula": "Ga12O74Si28", "method": "Quenched from the melt with the learned potential PET-MAD, which also gave the vibrations, and relaxed with its cell in r²SCAN (our DFT code). The gap with vibrations is from one snapshot, so its difference from the gap at rest is noisy. A gap is at Γ. It passes over one filled level for every 20 anions, and up to as many empty ones that are spread over fewer than ten atoms. The optical permittivity is from r²SCAN in VASP.", "check_against_measurements": {"summary": "Barriers for holes were compared with 18 photoemission values from three groups, mostly of simple oxides on GaN. A change of insulator within one group's values was 0.63 eV off, against 1.03 eV for predicting no change, but among the metal oxides alone it was hardly better than predicting no change. Barriers for electrons failed the same check (1.6 eV off, no better than no change), and oxynitrides, the interface's own dipole and the other properties are unchecked.", "properties": {"barrier for holes": {"bar": "missed, with an error in a change of 0.63 eV, where 0.5 was allowed and predicting no change gives 1.03", "least_change_taken_as_resolved": "0.65 eV"}}, "failed": {"barrier for electrons": "an error in a change of 1.63 eV, against a bar of 0.50 and 1.60 for predicting no change"}}, "known_limit": "Against 12 measured cases on GaN and SiC, ten of this method's conduction edges were within about 0.8 eV, as often high as low. MgO's was about 3 eV too low, and that of an oxide of Al and Ti 1.5 eV too high. So a change in the barrier for electrons between insulators was no better than predicting none.", "caveats": ["By our own rule, a cell is partly crystallised if its cations' strongest Bragg peak is over half a perfect crystal's. Glassy ones have 0.15 to 0.4 of it, and some lie between.", "The hybrid's gaps of these glasses can miss those of real films by about 2 eV either way. Silica's is 9.9 eV against a measured 8.9 (Afanas'ev and Stesmans, 2000), and MgO's barriers on GaN are 2.3 eV for holes and 0.1 for electrons, against a measured 1.2 and 2.8 (Supardan and colleagues, 2019)."], "quench_ps": 13.8, "partly_crystallised": false, "density_g_cm3": 2.773, "optical_permittivity_zz": 2.323, "gap_ev": {"r2scan": 4.307, "hse06": 5.515, "dielectric_dependent_pbe0": 8.192, "dielectric_dependent_pbe0_with_vibrations": 7.735}, "cations": {"Ga": {"anions_around": 4.083, "median_bond_angstrom": 1.876}, "Si": {"anions_around": 4.0, "median_bond_angstrom": 1.62}}, "largest_force_left_ev_angstrom": 0.013, "structure_from_learned_potential": {"lattice_angstrom": [[11.934, 0.0, 0.0], [0.0, 11.934, 0.0], [0.0, 0.0, 11.934]], "sites_fractional": [["O", 0.9908, 0.4237, 0.4643], ["O", 0.9047, 0.7307, 0.8398], ["O", 0.4158, 0.9017, 0.7277], ["Si", 0.0311, 0.3282, 0.3711], ["O", 0.5056, 0.0986, 0.7565], ["Si", 0.5215, 0.9813, 0.6861], ["Si", 0.3914, 0.168, 0.7814], ["O", 0.441, 0.9344, 0.3052], ["Si", 0.8268, 0.9114, 0.3227], ["O", 0.7188, 0.3838, 0.4976], ["O", 0.6754, 0.4041, 0.921], ["O", 0.9127, 0.2529, 0.6332], ["O", 0.1379, 0.1712, 0.9989], ["O", 0.0749, 0.8612, 0.8544], ["O", 0.9292, 0.24, 0.4003], ["Si", 0.7975, 0.5731, 0.1305], ["Ga", 0.8334, 0.0532, 0.8742], ["Si", 0.446, 0.5965, 0.902], ["O", 0.0841, 0.0258, 0.4714], ["Si", 0.4694, 0.2589, 0.0793], ["O", 0.8159, 0.638, 0.0142], ["Ga", 0.1428, 0.7186, 0.6347], ["Ga", 0.879, 0.0638, 0.1475], ["Si", 0.7895, 0.6838, 0.8913], ["O", 0.4538, 0.7414, 0.484], ["O", 0.2873, 0.3862, 0.2814], ["O", 0.2773, 0.0464, 0.1044], ["O", 0.5473, 0.5307, 0.5321], ["Si", 0.6391, 0.8995, 0.8761], ["O", 0.139, 0.8032, 0.4966], ["O", 0.9409, 0.8631, 0.3774], ["O", 0.1456, 0.2702, 0.4077], ["Ga", 0.6346, 0.0841, 0.0657], ["O", 0.1058, 0.4708, 0.0566], ["O", 0.3575, 0.2677, 0.452], ["O", 0.3447, 0.5791, 0.9949], ["Si", 0.4111, 0.8487, 0.8518], ["O", 0.1725, 0.6954, 0.9854], ["Ga", 0.8514, 0.3203, 0.5162], ["O", 0.325, 0.3966, 0.6405], ["O", 0.2748, 0.1491, 0.2877], ["Ga", 0.4338, 0.8927, 0.4667], ["O", 0.6498, 0.4289, 0.7012], ["O", 0.2124, 0.7154, 0.7662], ["O", 0.6896, 0.4917, 0.1251], ["Si", 0.2767, 0.5204, 0.315], ["Si", 0.485, 0.8703, 0.1864], ["Ga", 0.1662, 0.0466, 0.2216], ["Ga", 0.296, 0.6904, 0.1], ["O", 0.1842, 0.9209, 0.3038], ["O", 0.2897, 0.8642, 0.9099], ["O", 0.3431, 0.1814, 0.6534], ["Si", 0.1774, 0.9297, 0.4406], ["O", 0.4804, 0.2086, 0.206], ["Si", 0.0056, 0.4122, 0.1211], ["Si", 0.27, 0.2713, 0.3521], ["O", 0.5978, 0.6392, 0.3543], ["O", 0.6357, 0.9285, 0.7436], ["O", 0.2558, 0.6007, 0.2103], ["O", 0.5587, 0.5793, 0.9734], ["O", 0.7925, 0.1804, 0.808], ["O", 0.5897, 0.7868, 0.1942], ["O", 0.5124, 0.903, 0.9249], ["O", 0.5426, 0.1819, 0.9961], ["Si", 0.0112, 0.2046, 0.9694], ["Ga", 0.4082, 0.0764, 0.2234], ["O", 0.5055, 0.3888, 0.0708], ["O", 0.8504, 0.3944, 0.7889], ["O", 0.9343, 0.0901, 0.9937], ["O", 0.0416, 0.3654, 0.244], ["O", 0.0171, 0.0915, 0.2318], ["Si", 0.1838, 0.785, 0.879], ["O", 0.7225, 0.8304, 0.3593], ["Ga", 0.1962, 0.5302, 0.9559], ["O", 0.7069, 0.9957, 0.9482], ["Si", 0.6077, 0.4616, 0.023], ["O", 0.3987, 0.2977, 0.823], ["O", 0.0004, 0.237, 0.8388], ["Si", 0.3866, 0.2892, 0.5806], ["O", 0.9969, 0.7951, 0.653], ["O", 0.43, 0.5082, 0.8028], ["O", 0.3825, 0.8081, 0.1263], ["O", 0.9648, 0.3022, 0.0507], ["O", 0.8429, 0.9206, 0.188], ["Si", 0.7292, 0.4521, 0.8059], ["O", 0.3366, 0.2504, 0.0448], ["O", 0.221, 0.4435, 0.836], ["Si", 0.2695, 0.1416, 0.0011], ["O", 0.7459, 0.5859, 0.8109], ["Si", 0.609, 0.4159, 0.5733], ["O", 0.7518, 0.1416, 0.1373], ["O", 0.442, 0.7176, 0.8467], ["O", 0.3146, 0.1048, 0.8774], ["O", 0.8241, 0.0377, 0.3753], ["O", 0.698, 0.7819, 0.8975], ["Si", 0.9612, 0.838, 0.781], ["Si", 0.4945, 0.6198, 0.4416], ["Si", 0.0609, 0.5467, 0.4778], ["Ga", 0.969, 0.0813, 0.39], ["O", 0.5264, 0.9792, 0.553], ["Ga", 0.9804, 0.779, 0.49], ["O", 0.1627, 0.5285, 0.3903], ["O", 0.5203, 0.3127, 0.5776], ["O", 0.9059, 0.4972, 0.1515], ["O", 0.3888, 0.5556, 0.3828], ["O", 0.9636, 0.6352, 0.4509], ["O", 0.297, 0.9504, 0.4959], ["Si", 0.8876, 0.2657, 0.765], ["Si", 0.338, 0.4119, 0.7757], ["O", 0.7757, 0.6631, 0.2284], ["O", 0.1153, 0.5752, 0.5976], ["Si", 0.6718, 0.7275, 0.2859], ["O", 0.5199, 0.9911, 0.1295], ["O", 0.8851, 0.9468, 0.7812]]}, "structure_after_r2scan": {"lattice_angstrom": [[11.989, 0.091, 0.134], [0.091, 11.879, 0.054], [0.134, 0.054, 11.805]], "sites_fractional": [["O", 0.9882, 0.4226, 0.4658], ["O", 0.8982, 0.7298, 0.836], ["O", 0.417, 0.9011, 0.7257], ["Si", 0.0342, 0.3254, 0.3745], ["O", 0.5117, 0.0956, 0.752], ["Si", 0.5243, 0.977, 0.6819], ["Si", 0.3998, 0.1691, 0.7797], ["O", 0.4369, 0.9315, 0.305], ["Si", 0.8227, 0.9105, 0.3213], ["O", 0.723, 0.3897, 0.4914], ["O", 0.6732, 0.4051, 0.9215], ["O", 0.9128, 0.2555, 0.6331], ["O", 0.1391, 0.172, 0.9956], ["O", 0.0701, 0.856, 0.8569], ["O", 0.9323, 0.2375, 0.4017], ["Si", 0.7974, 0.5673, 0.1316], ["Ga", 0.833, 0.0561, 0.8752], ["Si", 0.45, 0.5968, 0.9077], ["O", 0.0775, 0.0206, 0.4715], ["Si", 0.4656, 0.2614, 0.0808], ["O", 0.8151, 0.6257, 0.0094], ["Ga", 0.1424, 0.7156, 0.6331], ["Ga", 0.878, 0.0641, 0.1467], ["Si", 0.7845, 0.6819, 0.8903], ["O", 0.446, 0.7389, 0.4881], ["O", 0.287, 0.387, 0.2799], ["O", 0.2786, 0.0492, 0.104], ["O", 0.5457, 0.5302, 0.5333], ["Si", 0.6372, 0.9001, 0.8758], ["O", 0.1393, 0.7987, 0.4922], ["O", 0.9354, 0.8614, 0.3772], ["O", 0.1489, 0.2731, 0.4165], ["Ga", 0.6326, 0.0864, 0.0647], ["O", 0.1071, 0.4693, 0.0561], ["O", 0.3623, 0.2697, 0.4491], ["O", 0.3474, 0.5756, 0.0008], ["Si", 0.4093, 0.8511, 0.8528], ["O", 0.1764, 0.6948, 0.9852], ["Ga", 0.8533, 0.3245, 0.5156], ["O", 0.3386, 0.4019, 0.6389], ["O", 0.2713, 0.1487, 0.2908], ["Ga", 0.4286, 0.891, 0.4679], ["O", 0.6518, 0.4245, 0.699], ["O", 0.2151, 0.7168, 0.7626], ["O", 0.6917, 0.4845, 0.1298], ["Si", 0.2758, 0.5205, 0.3176], ["Si", 0.4833, 0.8699, 0.1837], ["Ga", 0.1651, 0.0486, 0.2209], ["Ga", 0.2952, 0.6921, 0.1006], ["O", 0.1849, 0.9209, 0.3017], ["O", 0.2848, 0.8681, 0.9068], ["O", 0.3499, 0.1843, 0.6525], ["Si", 0.1755, 0.9277, 0.4397], ["O", 0.4741, 0.2086, 0.2081], ["Si", 0.0081, 0.4098, 0.1234], ["Si", 0.2712, 0.2721, 0.3537], ["O", 0.5923, 0.6409, 0.3524], ["O", 0.6363, 0.9206, 0.7399], ["O", 0.2534, 0.6054, 0.2151], ["O", 0.5603, 0.5823, 0.9817], ["O", 0.7937, 0.187, 0.8127], ["O", 0.5894, 0.7871, 0.1893], ["O", 0.5091, 0.9066, 0.9235], ["O", 0.5402, 0.1849, 0.9956], ["Si", 0.0123, 0.205, 0.9683], ["Ga", 0.4047, 0.0753, 0.2241], ["O", 0.5041, 0.3907, 0.0761], ["O", 0.851, 0.401, 0.7888], ["O", 0.9364, 0.0901, 0.9919], ["O", 0.0475, 0.3608, 0.2453], ["O", 0.015, 0.0901, 0.2303], ["Si", 0.1836, 0.785, 0.8768], ["O", 0.7175, 0.8306, 0.3572], ["Ga", 0.2023, 0.5292, 0.9579], ["O", 0.7029, 0.9986, 0.9438], ["Si", 0.6082, 0.4613, 0.0284], ["O", 0.4107, 0.2985, 0.8207], ["O", 0.0016, 0.2415, 0.8374], ["Si", 0.3949, 0.291, 0.5771], ["O", 0.9982, 0.7965, 0.6525], ["O", 0.4407, 0.5096, 0.8062], ["O", 0.3831, 0.8083, 0.1228], ["O", 0.9657, 0.3014, 0.0532], ["O", 0.8415, 0.9198, 0.1851], ["Si", 0.7265, 0.4541, 0.8042], ["O", 0.3342, 0.2554, 0.0442], ["O", 0.2322, 0.4452, 0.8362], ["Si", 0.271, 0.1454, 0.0001], ["O", 0.7362, 0.5895, 0.8067], ["Si", 0.612, 0.4157, 0.57], ["O", 0.7498, 0.1416, 0.1336], ["O", 0.4404, 0.7191, 0.8532], ["O", 0.3209, 0.1075, 0.8767], ["O", 0.8195, 0.0381, 0.3725], ["O", 0.695, 0.7826, 0.9071], ["Si", 0.9591, 0.8374, 0.7814], ["Si", 0.4901, 0.6184, 0.4427], ["Si", 0.0576, 0.5446, 0.4821], ["Ga", 0.964, 0.0774, 0.3895], ["O", 0.5268, 0.9745, 0.5472], ["Ga", 0.9806, 0.7789, 0.4902], ["O", 0.1619, 0.5256, 0.3954], ["O", 0.5286, 0.3091, 0.5706], ["O", 0.9077, 0.4949, 0.1574], ["O", 0.3868, 0.553, 0.3851], ["O", 0.962, 0.6349, 0.453], ["O", 0.2917, 0.9505, 0.4976], ["Si", 0.8885, 0.2709, 0.7663], ["Si", 0.3504, 0.4147, 0.7755], ["O", 0.7734, 0.662, 0.2258], ["O", 0.1077, 0.5719, 0.6037], ["Si", 0.6688, 0.7282, 0.2835], ["O", 0.5184, 0.9924, 0.1286], ["O", 0.8855, 0.9492, 0.7812]]}, "run_times": ["r²SCAN and HSE06 on the channel's crystal in our DFT code (4 atoms): 11 s on 16 vCPUs (Intel Xeon).", "melt, quench and vibrations of the glass with PET-MAD, 6 runs (114 atoms): 1,283 to 2,801 s each on 4 vCPUs (AMD EPYC, Intel Xeon).", "r²SCAN relaxation of the glass in our DFT code, 6 runs (114 atoms): 145 to 784 s each on 16 vCPUs (AMD EPYC, Intel Xeon).", "levels of the glass in our DFT code, once with HSE06 and twice with dielectric-dependent PBE0, 6 runs (114 atoms): 273 to 791 s each on 16 vCPUs (AMD EPYC, Intel Xeon).", "melt and quench of the insulator on the channel with PET-MAD, 10 runs (291 atoms): 973 to 1,853 s each on 16 vCPUs (AMD EPYC, Intel Xeon).", "r²SCAN relaxation of the stack in our DFT code, 10 runs (381 atoms): 405 to 937 s each on 16 vCPUs (AMD EPYC, Intel Xeon)."]}